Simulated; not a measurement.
{"formula": "Sr2Cu2Zn15", "space_group": "R-3m", "property": "optical response and colour of a metal", "method": {"name": "r²SCAN", "program": "dft", "known_error": "In our tests on 21 metals, its reflectance near 633 nm missed the measured one by 4 percentage points in the median, but by 19 to 28 in copper, TiN and AuAl₂, and in an earlier test by 38 in VN."}, "notes": ["The spectrum is that of independent particles, without local fields or spin–orbit coupling. The free electrons' damping isn't calculated, but taken as 0.1 eV. The transitions between bands are smeared by 0.1 eV, and their lifetimes, which would smooth peaks and dips, are left out.", "A reflectance is a flat surface's at normal incidence, and the colour is that of its mirror reflection in daylight. They and ε are means over polarisations. The film is free-standing and has that mean ε, and the sunlight is AM1.5G. The sphere is far smaller than the wavelength, and a value for a range is a mean over photon energy.", "The lowest plasmon is taken as the first energy at which ε₁ rises through zero with an ε₂ under 2, or under 5 if that zero is sharp. The strongest peak of energy loss can lie far higher. Over 8 eV ε₁ often grazes zero, so the plasmon can be many eV wide, and another zero could have counted. Its energy hasn't been tested against measurement."], "structure": {"cell": {"a": 9.024, "c": 13.107}, "sites": [["Sr", "6c", 0, 0, 0.3399], ["Cu", "6c", 0, 0, 0.0979], ["Zn", "9d", 0.5, 0, 0.5], ["Zn", "18f", 0.2832, 0, 0], ["Zn", "18h", 0.1655, 0.8345, 0.1774]], "relaxed_in": "r²SCAN", "starting_structure": "a calculated one from the Alexandria database"}, "values": {"unscreened_plasma_energy_of_free_electrons_eV": 4.79, "least_unscreened_plasma_energy_over_polarisations_eV": 4.34, "polarisation_of_plasmon_and_onset": "along c", "lowest_plasmon_eV": 11.9, "interband_onset_eV": null, "reflectance_percent": {"450 nm": 67, "550 nm": 68, "633 nm": 68, "650 nm": 69}, "permittivity_at_633_nm": {"ε1": -13, "ε2": 20}, "interband_ε2": {"0.5 eV": 124, "0.75 eV": 73, "1 eV": 49, "1.25 eV": 34, "1.5 eV": 27, "2 eV": 20, "3 eV": 12, "5 eV": 4.2}, "plasmonic_quality_−ε1/ε2_at_633_nm": 0.62, "colour_CIELAB": {"L*": 86, "a*": -1, "b*": 0, "C*": 1}, "sunlight_absorbed_by_an_opaque_piece_percent": 26, "daylight_through_a_10_nm_film_percent": 19, "width_of_hyperbolic_range_eV": 0.0, "absorption_of_a_small_sphere_in_water_um2_per_um3": {"400 to 700 nm": 13, "700 to 1350 nm": 3.2}, "mean_interband_ε2_from_800_to_2500_nm": 55}, "ground_state": {"method": "r²SCAN", "program": "dft", "energy_above_hull_meV_per_atom": 55, "magnetic_order": "none"}, "notes_on_the_results": {"notes": ["The free electrons' plasma energy is 4.79 eV (4.3 across c and 5.6 along c). The plasmon is given for light polarised along c, where the crystal conducts best. With the transitions between bands, the lowest plasmon lies at 11.90 eV, where that polarisation's ε₁ rises through zero and ε₂, with the free electrons' part, is 0.76.", "For light polarised along c, the ε₂ of the transitions between bands is already over 1 at 0.3 eV, the lowest energy that is looked at, so no onset is given. A clear window, in which it stays under 1 just above the plasmon, is looked for only where the plasmon lies under 5 eV.", "The absorption of a small sphere of it in water has no strong, clear peak between 0.5 and 5 eV, but rises to 123 μm² per μm³ by 5 eV. The sphere's plasmon needs ε₁ near −3.5 and a small ε₂."]}, "run_times": {"this_property": ["r²SCAN single point with independent-particle optics (19 atoms, 200 k-points, 223 bands, k·p interpolation between the k-points): 3.4 min on 4 vCPUs (AMD EPYC)."]}}